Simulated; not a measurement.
{"material": "amorphous As₂₆S₇₄", "nominal_atomic_percent": {"As": 26.0, "S": 74.0}, "how_its_cells_were_made": "A learned potential (a NEP) cooled 6 melts of about 100 atoms (starting temperature 1200 K) at 0.7 K/ps, under 0.3 GPa, and another, PET-MAD, annealed them. VASP, in r²SCAN+rVV10 without spin, then relaxed each glass's atoms and volume at 0 K. The melts were cooled under a load, which was chosen to bring six trial glasses near their measured densities. So fast a quench leaves more disorder than a real glass has, and the composition may really crystallise or unmix.", "cell": "Number 6 of 6. One cell's values scatter about the glass's.", "atoms_in_the_cell": {"As": 26, "S": 74}, "structure": {"method": "A learned potential's quench, last relaxed in r²SCAN+rVV10 by our DFT code.", "cubic_cell_side_angstrom": 13.704, "positions_angstrom": {"As": [[4.87, 6.0, 5.68], [0.27, 0.16, 0.05], [0.89, 4.9, 11.46], [5.49, 0.41, 8.55], [8.24, 1.95, 2.29], [5.27, 13.44, 13.58], [5.77, 9.15, 10.33], [6.06, 11.31, 6.35], [11.97, 1.0, 6.42], [10.13, 2.98, 12.54], [4.85, 8.51, 3.21], [13.53, 9.58, 13.19], [11.54, 13.15, 2.89], [10.11, 10.04, 4.12], [5.76, 2.51, 11.29], [8.48, 6.9, 6.06], [10.51, 12.07, 11.69], [10.01, 1.1, 9.37], [8.38, 11.94, 0.74], [12.65, 2.83, 1.8], [9.02, 2.3, 5.44], [9.45, 9.52, 9.29], [1.11, 12.99, 7.21], [7.4, 8.47, 13.63], [4.49, 11.7, 2.98], [0.03, 6.72, 6.02]], "S": [[5.96, 6.62, 13.05], [9.3, 3.01, 10.47], [3.23, 6.71, 10.92], [13.46, 4.68, 0.71], [2.14, 5.64, 9.52], [11.13, 6.71, 3.8], [8.37, 6.34, 11.04], [12.92, 3.52, 3.94], [10.1, 2.54, 3.46], [9.29, 12.81, 2.67], [0.81, 1.55, 1.74], [4.57, 12.51, 5.11], [3.34, 12.29, 13.03], [1.36, 1.5, 7.76], [2.64, 4.01, 12.66], [9.88, 0.21, 5.97], [0.36, 2.76, 11.01], [12.27, 12.51, 0.82], [7.95, 4.11, 1.47], [9.59, 10.18, 0.35], [6.12, 6.75, 2.59], [10.15, 10.44, 7.29], [12.82, 8.0, 11.75], [12.6, 12.81, 7.48], [0.95, 9.83, 6.07], [1.89, 12.36, 0.75], [2.15, 2.09, 11.97], [6.45, 2.2, 7.53], [13.18, 10.45, 9.9], [6.96, 5.2, 6.11], [1.88, 9.97, 4.26], [0.46, 9.21, 2.9], [4.91, 11.24, 9.71], [6.33, 6.53, 11.05], [1.54, 8.11, 7.04], [7.14, 1.75, 4.29], [7.12, 12.92, 7.48], [5.22, 13.68, 2.13], [11.47, 2.36, 8.18], [11.11, 5.02, 12.16], [2.04, 1.45, 4.72], [6.27, 9.99, 12.41], [2.07, 9.04, 13.69], [1.27, 13.24, 4.9], [3.42, 8.61, 10.35], [7.99, 3.55, 13.21], [0.47, 11.12, 11.57], [11.64, 5.59, 0.37], [1.97, 7.17, 0.64], [9.38, 5.77, 4.28], [4.76, 1.93, 13.33], [9.46, 5.71, 7.79], [4.71, 5.52, 3.41], [0.04, 8.48, 9.95], [9.1, 13.4, 12.83], [10.62, 8.33, 2.63], [5.43, 3.76, 8.58], [0.83, 7.29, 2.57], [11.99, 11.31, 4.13], [11.17, 6.62, 8.44], [9.03, 7.99, 12.09], [7.33, 9.02, 8.55], [8.96, 11.57, 10.05], [4.29, 10.86, 7.84], [1.14, 4.38, 3.83], [1.45, 4.91, 5.76], [6.29, 10.26, 2.92], [5.25, 8.2, 5.48], [12.77, 5.53, 7.72], [11.55, 0.19, 10.76], [2.99, 1.71, 6.51], [4.06, 2.75, 9.73], [10.83, 8.92, 6.02], [6.52, 0.48, 10.6]]}}, "density": {"method": "The volume that VASP's r²SCAN+rVV10 gave after the learned potential's quench.", "known_error": "It was about 4% under the measured density in 32 chalcogenide glasses and films.", "g_per_cm3": 2.79}, "thermal_conductivity": {"method": "Calculated by the harmonic theory of Allen and Feldman, in r²SCAN+rVV10 without spin, by our plane-wave PAW DFT code. That relaxed the cell's atoms again at its volume, to 0.003 eV/Å, and found its force constants by perturbation theory, at 300 eV and Γ. They were interpolated to 4×4×4 wavevectors, with the long-ranged forces of the Born charges. A mode's diffusivity sums its couplings to the others by the heat flux, and we gave that sum's delta function a Gaussian's standard deviation of 0.58 meV, which is four spacings of the lower half of the modes. The modes have Bose–Einstein statistics, and the structure is frozen at every temperature. Anharmonicity, the long free paths of sound waves, any electrons' heat and a film's interfaces are left out.", "known_error": "It usually reads low, and it failed its check on changes. For about 35 chalcogenide glasses and films at room temperature, it gave a median of about 0.75 of the measured value, and 0.6 to 1.15 for eight in ten. Most bulk selenides read about 0.7, as did Ge₂Sb₂Te₅, the best-measured film, while one laboratory's films and two Te-rich glasses mostly read high. It followed the changes among bulk Ge–Ga–Se glasses, but among like tellurides it did worse than assuming none. Other temperatures are unchecked, and many such glasses soften or crystallise below 600 K.", "at_300_k_w_per_m_k": 0.193, "along_x_y_and_z_at_300_k_w_per_m_k": [0.158, 0.191, 0.23], "by_temperature_w_per_m_k": {"100 K": 0.165, "150 K": 0.18, "200 K": 0.187, "250 K": 0.191, "300 K": 0.193, "400 K": 0.195, "500 K": 0.196, "600 K": 0.197}}, "dielectric_response": {"method": "Perturbation theory in r²SCAN+rVV10 by our DFT code, on one shifted k-point, with the ions' part from the harmonic modes at Γ. One soft mode can dominate that part in a cell.", "known_error": "These weren't checked against measurements, and defect levels in a quenched cell's gap can inflate them. In 99 chalcogenide cells the electronic constant was a median 6% above that of a method in VASP, and the static one 9%.", "electronic_dielectric_constant": 6.66, "static_dielectric_constant": 9.86, "mean_born_charges_e": {"As": 1.93, "S": -0.68}}, "run_times": ["r²SCAN+rVV10 relaxation, perturbation theory with a field and Allen–Feldman sums in our DFT code (100 atoms): 692 s on 16 vCPUs (AMD EPYC)."]}